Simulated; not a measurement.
{"formula": "La2Pd6B", "space_group": "R-3m", "property": "relaxed structure and formation energy", "method": {"name": "r²SCAN", "program": "dft", "known_error": "On alloys and other crystals with few anions or none in our tests, it missed measured formation enthalpies by 0.05 eV per atom and volumes by 1.5% on average. Its competing phases and elements may have used any of our builds. Put on one zero, their energies agreed within 0.13 meV per atom in nine of ten, but about one magnetic run in fifty ended in another state."}, "notes": ["The hull is built from a list of measured and predicted phases of these elements, in the same method. Most of those were relaxed by a learned potential and then loosely by DFT, which in a few left the potential's cell as it was.", "In our tests the cohesive energies of 22 transition metals missed by 0.4 eV per atom on average, and a compound carries its elements' errors in proportion.", "The states at the Fermi level are averaged over about 0.1 eV.", "Our list of phases has no other structure of this formula, so none was compared."], "values": {"formation_energy_eV_per_atom": -0.762, "energy_above_hull_meV_per_atom": 10, "cohesive_energy_eV_per_atom": 5.06, "band_gap_eV": 0.0, "states_at_fermi_level_per_eV_per_atom": 0.26, "unenhanced_sommerfeld_coefficient_mJ_per_K2_per_mol_of_atoms": 0.6, "density_g_per_cm3": 9.79, "volume_Å3_per_atom": 17.48, "magnetic_order": "none", "dimensions_of_bonding": 3, "is_polar": false, "nearest_neighbours_Å": {"Pd–B": 2.2, "La–Pd": 2.95}, "neighbours": {"La": "12 Pd (6 at 2.95, 3 at 3.11 and 3 at 3.12 Å) [cuboctahedron]", "Pd": "1 B at 2.20 Å, 6 Pd (2 at 2.93, 2 at 2.97 and 2 at 2.98 Å) and 4 La (2 at 2.95, 1 at 3.11 and 1 at 3.12 Å)", "B": "6 Pd at 2.20 Å [BPd₆ octahedron, angles 85 to 95°]"}, "lowest_mixture_of_other_formulas": [{"formula": "LaPd3", "space_group": "Pm-3m", "share_of_atoms": 0.691, "formation_energy_eV_per_atom": -0.82, "structure_is_from": "the Materials Project"}, {"formula": "LaPd4B", "space_group": "Pnma", "share_of_atoms": 0.222, "formation_energy_eV_per_atom": -0.677, "structure_is_by_analogy": true}, {"formula": "LaB6", "space_group": "Pm-3m", "share_of_atoms": 0.086, "formation_energy_eV_per_atom": -0.628, "structure_is_from": "the Materials Project"}], "energy_above_that_mixture_meV_per_atom": 10}, "structure": {"cell": {"a": 5.9, "c": 15.653}, "sites": [["La", "6c", 0, 0, 0.254], ["Pd", "18h", 0.1655, 0.8345, 0.5783], ["B", "3a", 0, 0, 0]], "relaxed_in": "r²SCAN", "before_relaxation": {"source": "a calculated one from the Alexandria database", "space_group": "R-3m", "cell": {"a": 5.947, "c": 15.691}, "sites": [["La", "6c", 0, 0, 0.254], ["Pd", "18h", 0.1658, 0.8342, 0.5787], ["B", "3a", 0, 0, 0]]}}, "notes_on_the_results": {"notes": ["DFT reaches this structure both by itself and after a learned potential has taken the relaxation's first steps. No distortion of lower symmetry was looked for, except any that an order of spins or orbitals brings, so the crystal may be unstable against one.", "The formation energy is relative to double hcp La, fcc Pd (ferromagnetic in r²SCAN, unlike the real metal; the moments lower that metal by about 10 meV per Pd atom) and α-rhombohedral B.", "The relaxed crystal is itself among the listed phases, one from Alexandria.", "No lower state came from starting with parallel spins."]}, "run_times": {"relaxation_and_ground_state": ["The learned potential PET-MAD, first guess at the structure, which DFT may not use (9 atoms): 17 s on 4 vCPUs (Intel Xeon).", "r²SCAN single point, 6 runs (9 atoms): from 10 s (6×6×6 k-mesh, light settings) to 23 s (9×9×9 k-mesh) on 4 vCPUs (AMD EPYC), summing to 87 s.", "r²SCAN relaxation, 2 runs (9 atoms): 14 s (320 k-points, 7 steps) and 14 s (9×9×9 k-mesh, 4 steps) on 16 vCPUs (AMD EPYC).", "r²SCAN relaxation (9 atoms, 98 k-points, 4 steps): 12 s on 4 vCPUs (AMD EPYC).", "r²SCAN single point with band energies (9 atoms, 7×7×7 k-mesh, bands at 162 k-points): 8 s on 16 vCPUs (Intel Xeon).", "Together these used 17 vCPU-minutes."]}}